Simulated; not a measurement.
{"formula": "NaTl2PaBr8", "space_group": "P2/m", "property": "spin–orbit splittings at the band edges", "method": {"name": "r²SCAN with spin–orbit coupling", "program": "dft", "known_error": "In our tests on 11 semiconductors with no atom heavier than tellurium, r²SCAN's split-off energies were typically 5% under the measured ones (in Carrier and Wei, arXiv:cond-mat/0403409), while its gaps are usually too narrow, and its spin splittings have had only one test against measurement (Sakano et al., arXiv:1205.3005)."}, "notes": ["The bands, and so the gap, were made self-consistent with spin–orbit coupling, with no atom moved.", "The crystal has an inversion, which with time reversal keeps every level twofold, so no band's spins are split.", "Coordinates of k are in the reciprocal axes of the conventional cell.", "The remaining notes are on the crystal's structure and ground state.", "Few compounds of Pa have been made, so a missing competing phase is likelier than usual.", "Where empty 5f levels set the gap, that in r²SCAN+rVV10 can be far narrower than a hybrid functional's, and we haven't tested it against measurement.", "With spin–orbit coupling a gap in r²SCAN+rVV10 is usually too narrow, so it needn't be nearer the real one than the gap without."], "caution": "The crystal's structure or ground state is in some doubt; see the notes after the results.", "structure": {"cell": {"a": 6.587, "b": 8.733, "c": 7.693, "beta": 89.95}, "sites": [["Na", "1a", 0, 0, 0], ["Tl", "2l", 0.5, 0.2352, 0.5], ["Pa", "1b", 0, 0.5, 0], ["Br", "2m", 0.2467, 0, 0.3064], ["Br", "2n", 0.1904, 0.5, 0.3091], ["Br", "4o", 0.2525, 0.277, 0.88]], "relaxed_in": "r²SCAN+rVV10", "starting_structure": "a calculated one from the Alexandria database"}, "values": {"r²SCAN_gap_without_the_coupling_eV": 1.02, "r²SCAN_gap_with_the_coupling_eV": 0.89, "valence_top_at": "zone-boundary point k = (0.5, 0, 0)", "conduction_bottom_at": "zone-boundary point k = (0, 0, 0.5)", "valence_spin_splitting_meV": 0, "valence_spin_splitting_coefficient_α_eV_Å": 0, "conduction_spin_splitting_meV": 0, "conduction_spin_splitting_coefficient_α_eV_Å": 0}, "ground_state": {"method": "r²SCAN+rVV10", "program": "dft", "energy_above_hull_meV_per_atom": 67, "magnetic_order": "none"}, "notes_on_the_results": {"notes": ["Without the coupling, neither edge is a threefold level that lies clear of the other bands, so no split-off energy is given.", "The remaining notes are on the crystal's structure and ground state.", "The crystal's strongest bonds, judged by their lengths, formed layers before its relaxation, and now form a three-dimensional network.", "Started from a learned potential's guess instead, DFT relaxes the crystal into another form, with space group P2/m and 37.12 Å³ per atom, which is 5 meV per atom lower, and which the energy above the hull doesn't count."]}, "run_times": {"this_property": ["r²SCAN single point, 2 runs (12 atoms): 11 s (24 k-points) and 25 s (90 k-points) on 4 vCPUs (Intel Xeon).", "r²SCAN single point with band energies, 2 runs (12 atoms, 24 k-points): 15 s (bands at 72 k-points) and 17 s (bands at 53 k-points) on 16 vCPUs (Intel Xeon).", "r²SCAN single point with band energies (12 atoms, 24 k-points, bands at 20 k-points): 22 s on 4 vCPUs (Intel Xeon).", "r²SCAN+SOC single point with band energies (12 atoms, 24 k-points, with a search for the band edges over many further k-points): 28 s on 16 vCPUs (Intel Xeon).", "Together these used 20 vCPU-minutes."]}}